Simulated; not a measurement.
{"formula": "Ca2CoScO6", "space_group": "P2_1/c", "property": "band gap", "method": {"name": "HSE06, without phonons or spin–orbit coupling", "program": "dft", "known_error": "In our tests on 44 magnetic insulators of 3d metals, HSE06 missed the measured gap, mostly an edge of absorption, by 0.7 eV on average, and was usually too wide."}, "notes": ["Whether the gap is direct is judged in the zone of the magnetic cell, which is twice as large as the crystal's primitive cell and folds its bands.", "The remaining notes are on the crystal's structure and ground state.", "r²SCAN+U can choose the wrong magnetic order, or give one to a crystal that really has none."], "values": {"band_gap_eV": 1.78, "gap_type": "direct", "least_direct_gap_eV": 1.78, "sizes_of_the_largest_moments_within_atomic_spheres_μB": {"Co": 1.78}}, "structure": {"cell": {"a": 5.34, "b": 5.452, "c": 9.305, "beta": 124.66}, "sites": [["Ca", "4e", 0.2393, 0.0473, 0.75], ["Co", "2a", 0, 0, 0], ["Sc", "2d", 0.5, 0, 0.5], ["O", "4e", 0.1482, 0.222, 0.4586], ["O", "4e", 0.2379, 0.6946, 0.4601], ["O", "4e", 0.3148, 0.0207, 0.2371]], "relaxed_in": "r²SCAN+U (U = 2.3 eV on Co)", "starting_structure": "a calculated one from the Alexandria database"}, "ground_state": {"method": "r²SCAN+U", "program": "dft", "energy_above_hull_meV_per_atom": 99, "band_gap_eV": 0.79, "magnetic_order": "antiferromagnetic"}, "run_times": {"this_property": ["HSE06 single point (40 atoms, 16 k-points, spin-polarised): 4.8 min on 16 vCPUs (AMD EPYC)."]}}